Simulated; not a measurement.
{"formula": "Cs2Np3O8(SeO3)2", "space_group": "P-1", "property": "relaxed structure and formation energy", "method": {"name": "r²SCAN", "program": "dft", "known_error": "On compounds of Pa to Cm in our tests, with or without rVV10, it missed over 50 measured formation enthalpies by 0.07 to 0.08 eV per atom and 147 volumes by 2.2% on average."}, "notes": ["A learned potential took the relaxation's first steps, and DFT finished it. No distortion of lower symmetry was looked for, except any that an order of spins or orbitals brings, so the crystal may be unstable against one.", "The values with spin–orbit coupling rest on a further run, with no atom moved and the spins started along c. All the others leave it out. With Pa to Cm we haven't tested the coupling's effect on the formation energy against measurement, and it can differ much between functionals and between programs.", "The hull is built from a list of measured and predicted phases of these elements, in the same method. Most of those were relaxed by a learned potential and then loosely by DFT, which in a few left the potential's cell as it was.", "In our tests the cohesive energies of Th to Cm missed by up to 1 eV per atom.", "A label such as Np1 counts that element's sites, in the structure's order.", "The formation energy is relative to bcc Cs, α-Np, trigonal Se and O₂ molecules.", "Our list of phases has no other structure of this formula, so none was compared.", "A partly filled 5f shell has several states in r²SCAN, and a calculation can end in one that is up to 0.1 eV per atom above the lowest, with another gap and another ranking of the magnetic orders.", "The moments on neptunium are the spins alone, without the orbital moment, which opposes the spin and is usually as large or larger. The real moments on neptunium, and their order, may be quite different, or they may vanish.", "Neptunium has no stable isotope, so this crystal is radioactive.", "Its gap is called direct or indirect in the zone of the magnetic cell, which is twice as large as the crystal's primitive cell and folds its bands. r²SCAN puts the filled 5f levels of neptunium too high and the empty ones too low, so the real gap may be much wider than r²SCAN's, as it was by 1.5 to 2 eV in our tests of three dioxides.", "With spin–orbit coupling a gap in r²SCAN is usually too narrow, so it needn't be nearer the real one than the gap without.", "r²SCAN can choose the wrong magnetic order, or give one to a crystal that really has none."], "caution": "Some of these results are doubtful; see the notes after them.", "values": {"formation_energy_eV_per_atom": -2.354, "energy_above_hull_meV_per_atom": 0, "cohesive_energy_eV_per_atom": 5.18, "band_gap_eV": 1.12, "gap_is_direct": true, "least_direct_gap_eV": 1.12, "density_g_per_cm3": 5.53, "volume_Å3_per_atom": 19.43, "magnetic_order": "antiferromagnetic", "kind_of_order_is_decided_in_this_method": true, "net_moment_μB_per_formula_unit": 0.0, "formation_energy_with_spin_orbit_eV_per_atom": -2.371, "band_gap_with_spin_orbit_eV": 0.79, "dimensions_of_bonding": 3, "is_polar": false, "nearest_neighbours_Å": {"Se–O": 1.69, "Np–O": 1.78, "Cs–O": 3.02}, "neighbours": {"Cs": "8 O at 3.02 to 3.67 Å [4 more O at 3.97 to 4.09 Å]", "Np1": "6 O (2 at 1.79, 2 at 2.20 and 2 at 2.41 Å, the nearest two 180° apart) [2 more O at 3.16 Å]", "Np2": "7 O (2 at 1.78 to 1.79 and 5 at 2.23 to 2.52 Å, the nearest two 176° apart) [distorted NpO₇ pentagonal bipyramid]", "Se": "3 O (1 at 1.69, 1 at 1.70 and 1 at 1.72 Å) [SeO₃ trigonal pyramid]", "O1": "1 Se at 1.72 Å, 2 Np at 2.41 and 2.52 Å and 1 Cs at 3.67 Å", "O2 and O7": "1 Np at 1.79 Å and 2 Cs at 3.10 to 3.45 Å", "O3": "1 Se at 1.70 Å, 1 Np at 2.36 Å and 1 Cs at 3.07 Å", "O4": "3 Np (1 at 2.20, 1 at 2.23 and 1 at 2.32 Å) and 1 Cs at 3.37 Å", "O5": "1 Se at 1.69 Å and 1 Np at 2.34 Å", "O6": "1 Np at 1.78 Å and 1 Cs at 3.02 Å"}, "shortest_distances_of_other_pairs_Å": {"Np–Np": 3.73, "Cs–Se": 4.04}, "lowest_mixture_of_other_formulas": [{"formula": "Np2O5", "space_group": "C2/c", "share_of_atoms": 0.333, "formation_energy_eV_per_atom": -3.315, "structure_is_from": "the Materials Project"}, {"formula": "Cs2SeO4", "space_group": "Pnma", "share_of_atoms": 0.333, "formation_energy_eV_per_atom": -1.561, "structure_is_from": "the Materials Project"}, {"formula": "NpO2(SeO3)", "space_group": "P2_1/m", "share_of_atoms": 0.333, "formation_energy_eV_per_atom": -2.054, "structure_is_from": "the Materials Project"}], "energy_above_that_mixture_meV_per_atom": -45}, "structure": {"cell": {"a": 6.911, "b": 7.737, "c": 8.661, "alpha": 112.21, "beta": 99.21, "gamma": 100.57}, "sites": [["Cs", "2i", 0.2917, 0.6527, 0.1926], ["Np", "1a", 0, 0, 0], ["Np", "2i", 0.406, 0.81, 0.7745], ["Se", "2i", 0.1451, 0.3205, 0.4435], ["O", "2i", 0.0282, 0.7401, 0.7478], ["O", "2i", 0.052, 0.1765, 0.9153], ["O", "2i", 0.2326, 0.5611, 0.4996], ["O", "2i", 0.3161, 0.9814, 0.0246], ["O", "2i", 0.3249, 0.2262, 0.3582], ["O", "2i", 0.3716, 0.982, 0.6902], ["O", "2i", 0.4285, 0.6258, 0.8482]], "relaxed_in": "r²SCAN", "before_relaxation": {"source": "a guess, made by putting other elements into another crystal's structure, and relaxing or resizing it with learned potentials", "space_group": "P-1", "cell": {"a": 6.966, "b": 7.819, "c": 8.749, "alpha": 113.17, "beta": 100.08, "gamma": 99.19}, "sites": [["Cs", "2i", 0.2973, 0.6487, 0.1954], ["Np", "1a", 0, 0, 0], ["Np", "2i", 0.4029, 0.8129, 0.7746], ["Se", "2i", 0.1562, 0.3259, 0.448], ["O", "2i", 0.024, 0.7542, 0.7449], ["O", "2i", 0.0394, 0.1798, 0.9203], ["O", "2i", 0.2189, 0.5646, 0.501], ["O", "2i", 0.3156, 0.9892, 0.0232], ["O", "2i", 0.3459, 0.2484, 0.3659], ["O", "2i", 0.3738, 0.9851, 0.6907], ["O", "2i", 0.421, 0.6282, 0.8471]]}}, "notes_on_the_results": {"notes": ["Through its 6 O, Np1 shares edges with 2 Np, and corners with 2 Np (Np–O–Np 128°) and 2 Se. Through its 7 O, Np2 shares edges with 2 Np, and corners with 1 Np and 3 Se. Through its 3 O, Se shares corners with 4 Np. That count leaves out Cs.", "Its band edges weren't searched for again with spin–orbit coupling, so its gap with that may be too wide."]}, "run_times": {"relaxation_and_ground_state": ["The learned potential PET-OMat, first guess at the structure, which DFT may not use (21 atoms): 17 s on 4 vCPUs (AMD EPYC).", "r²SCAN single point, 48 runs: from 19 s (21 atoms, 36 k-points, light settings) to 7.0 min (42 atoms, 48 k-points, spin-polarised) on 16 vCPUs (Intel Xeon), summing to 1.9 h.", "r²SCAN relaxation (21 atoms, 60 k-points, spin-polarised, 11 steps): 12 min on 16 vCPUs (Intel Xeon).", "r²SCAN single point with band energies, 3 runs (42 atoms, spin-polarised): from 1.9 min (12 k-points, bands at 12 k-points) to 7.4 min (48 k-points, bands at 47 k-points) on 16 vCPUs (Intel Xeon), summing to 15 min.", "r²SCAN+SOC single point with band energies (42 atoms, 12 k-points, bands at 12 k-points): 39 min on 16 vCPUs (Intel Xeon).", "Together these used 47 vCPU-hours."]}}